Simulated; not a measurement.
{"series": "Reduction of M(VI) with 1 × chloride, at a net charge of 0, to M(V), with a proton for each electron", "what_changes": "the element M", "about": "These values are gathered from the members' own records, and the series may have further members that aren't given here. A pair of members is compared in the methods that have both. The methods disagree on it if two put it in opposite orders, each by more than any stated margin, and it's otherwise too close to tell if one is within that margin. Signs are counted likewise. A percentage is null where the mean size is within the margin. Agreement between methods doesn't show that they're right.", "quantities": [{"quantity": "standard potential against the hydrogen electrode, in V, with 12 outer waters", "methods_and_checks": ["Single points in def2-TZVPD and SMD water, with any CCSD(T) in a local approximation (DLPNO) and near its basis limit, on B3LYP-D4's structures and vibrations of the lowest forms that a learned potential proposed, at 25 °C. Any CCSD(T) has ωB97M-V's outer waters. All methods share their arrangements, which scatter by about 6 kJ/mol a solute, so small differences between members may be chance. Against 76 potentials that were measured, or follow from measured constants, ωB97M-V's values with 12 outer waters were 0.20 V off on average (34% of their mean size), with a mean error of +0.12. The other methods' average misses were: PBE0-D3(BJ) 0.19, r²SCAN-D4 0.31, CCSD(T) 0.08 (on 12). Between like-charged cases that differ only in the ion or the ligand, the 104 changes were off by 35% of their measured mean size, and 96% of the 83 of 0.2 V or more had the right sign. Within one oxidation state, the 46 changes were off by 14% of their measured mean size, and 100% of the 35 of 0.2 V or more had the right sign. The check of ωB97M-V, whose marks were 0.3 V, 50% and 85%, was passed."], "members": [{"member": "Mo", "note": "[MoO₂Cl(OH)(H₂O)₂] + H⁺ + e⁻ ⇌ [MoOCl(OH)₂(H₂O)₂].", "ωB97M-V": 0.36, "PBE0-D3(BJ)": 0.21, "r²SCAN-D4": -0.13}, {"member": "W", "note": "[WO₂Cl(OH)(H₂O)₂] + H⁺ + e⁻ ⇌ [WOCl(OH)₂(H₂O)₂].", "ωB97M-V": -0.18, "PBE0-D3(BJ)": -0.32, "r²SCAN-D4": -0.59}], "agreement": {"margin": 0.05, "all methods": {"on_each_member's_sign": {"agree": 1, "disagree": 1}, "on_each_pair's_order": {"agree": 1, "disagree": 0}}, "PBE0-D3(BJ) against ωB97M-V": {"on_each_member's_sign": {"agree": 2, "disagree": 0}, "on_each_pair's_order": {"agree": 1, "disagree": 0}, "mean_difference": -0.145, "mean_absolute_difference_as_percent_of_the_mean_size": 53.7, "mean_absolute_difference_in_changes_between_members_as_percent_of_their_mean_size": 1.9}, "r²SCAN-D4 against ωB97M-V": {"on_each_member's_sign": {"agree": 1, "disagree": 1}, "on_each_pair's_order": {"agree": 1, "disagree": 0}, "mean_difference": -0.45, "mean_absolute_difference_as_percent_of_the_mean_size": 166.7, "mean_absolute_difference_in_changes_between_members_as_percent_of_their_mean_size": 14.8}}}, {"quantity": "standard potential against the hydrogen electrode, in V, with no outer waters", "methods_and_checks": ["Single points in def2-TZVPD and SMD water, with any CCSD(T) in a local approximation (DLPNO) and near its basis limit, on B3LYP-D4's structures and vibrations of the lowest forms that a learned potential proposed, at 25 °C. Each species' form was chosen by ωB97M-V, allowing for outer waters, and so needn't be its lowest without them, or in another method. Against 76 potentials that were measured, or follow from measured constants, ωB97M-V's values with no outer waters were 0.47 V off on average (83% of their mean size), with a mean error of +0.43. The other methods' average misses were: PBE0-D3(BJ) 0.36, r²SCAN-D4 0.27, LC-ωPBE-D3(BJ) 0.44, CCSD(T) 0.29 (on 12). Between like-charged cases that differ only in the ion or the ligand, the 104 changes were off by 29% of their measured mean size, and 99% of the 83 of 0.2 V or more had the right sign. Within one oxidation state, the 46 changes were off by 18% of their measured mean size, and 100% of the 35 of 0.2 V or more had the right sign. The check of ωB97M-V, whose marks were 0.3 V, 50% and 85%, was missed."], "members": [{"member": "Mo", "note": "[MoO₂Cl(OH)(H₂O)₂] + H⁺ + e⁻ ⇌ [MoOCl(OH)₂(H₂O)₂].", "ωB97M-V": 0.42, "PBE0-D3(BJ)": 0.3, "r²SCAN-D4": -0.04, "LC-ωPBE-D3(BJ)": 0.51}, {"member": "W", "note": "[WO₂Cl(OH)(H₂O)₂] + H⁺ + e⁻ ⇌ [WOCl(OH)₂(H₂O)₂].", "ωB97M-V": -0.2, "PBE0-D3(BJ)": -0.3, "r²SCAN-D4": -0.57, "LC-ωPBE-D3(BJ)": -0.12}], "agreement": {"margin": 0.05, "all methods": {"on_each_member's_sign": {"agree": 1, "disagree": 0, "too_close_to_tell": 1}, "on_each_pair's_order": {"agree": 1, "disagree": 0}}, "PBE0-D3(BJ) against ωB97M-V": {"on_each_member's_sign": {"agree": 2, "disagree": 0}, "on_each_pair's_order": {"agree": 1, "disagree": 0}, "mean_difference": -0.11, "mean_absolute_difference_as_percent_of_the_mean_size": 35.5, "mean_absolute_difference_in_changes_between_members_as_percent_of_their_mean_size": 3.2}, "r²SCAN-D4 against ωB97M-V": {"on_each_member's_sign": {"agree": 1, "disagree": 0, "too_close_to_tell": 1}, "on_each_pair's_order": {"agree": 1, "disagree": 0}, "mean_difference": -0.415, "mean_absolute_difference_as_percent_of_the_mean_size": 133.9, "mean_absolute_difference_in_changes_between_members_as_percent_of_their_mean_size": 14.5}, "LC-ωPBE-D3(BJ) against ωB97M-V": {"on_each_member's_sign": {"agree": 2, "disagree": 0}, "on_each_pair's_order": {"agree": 1, "disagree": 0}, "mean_difference": 0.085, "mean_absolute_difference_as_percent_of_the_mean_size": 27.4, "mean_absolute_difference_in_changes_between_members_as_percent_of_their_mean_size": 1.6}}}]}